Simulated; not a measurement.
{"formula": "K2SrI2Cl2", "space_group": "I4/mmm", "property": "relaxed structure and formation energy", "method": {"name": "r²SCAN+rVV10", "program": "dft"}, "notes": ["A learned potential took the relaxation's first steps, and DFT finished it. No distortion of lower symmetry was looked for, except any that an order of spins or orbitals brings, so the crystal may be unstable against one.", "The values with spin–orbit coupling rest on a further run, with no atom moved. All the others leave it out.", "The hull is built from a list of measured and predicted phases of these elements, in the same method. Most of those were relaxed by a learned potential and then loosely by DFT, which in a few left the potential's cell as it was.", "The formation energy is relative to bcc K, fcc Sr (ferromagnetic in r²SCAN+rVV10, unlike the real metal; the moments lower that metal by about 8 meV per Sr atom), solid I₂ and Cl₂ molecules.", "Our list of phases has no other structure of this formula, so none was compared.", "The gap of a halide in r²SCAN+rVV10 is typically 25 to 35% too narrow, by our tests.", "With spin–orbit coupling a gap in r²SCAN+rVV10 is usually too narrow, so it needn't be nearer the real one than the gap without."], "values": {"formation_energy_eV_per_atom": -2.13, "energy_above_hull_meV_per_atom": 95, "cohesive_energy_eV_per_atom": 3.46, "band_gap_eV": 4.31, "gap_is_direct": true, "least_direct_gap_eV": 4.31, "density_g_per_cm3": 2.94, "volume_Å3_per_atom": 39.56, "magnetic_order": "none", "formation_energy_with_spin_orbit_eV_per_atom": -2.121, "band_gap_with_spin_orbit_eV": 4.01, "least_direct_gap_with_spin_orbit_eV": 4.01, "dimensions_of_bonding": 3, "is_polar": false, "nearest_neighbours_Å": {"Sr–Cl": 2.76, "Sr–I": 3.21, "K–I": 3.46}, "neighbours": {"K": "5 I (1 at 3.46 and 4 at 3.99 Å) and 4 Cl at 3.67 Å", "Sr": "4 Cl at 2.76 Å and 2 I at 3.21 Å [SrCl₄I₂ octahedron]", "I": "1 Sr at 3.21 Å and 5 K (1 at 3.46 and 4 at 3.99 Å)", "Cl": "2 Sr at 2.76 Å (180° apart) and 4 K at 3.67 Å"}, "lowest_mixture_of_other_formulas": [{"formula": "KI", "space_group": "Fm-3m", "share_of_atoms": 0.571, "formation_energy_eV_per_atom": -1.693, "structure_is_from": "the Materials Project"}, {"formula": "SrCl2", "space_group": "Pnma", "share_of_atoms": 0.429, "formation_energy_eV_per_atom": -2.932, "structure_is_by_analogy": true}], "energy_above_that_mixture_meV_per_atom": 95}, "structure": {"cell": {"a": 5.525, "c": 18.144}, "sites": [["K", "4e", 0, 0, 0.3672], ["Sr", "2a", 0, 0, 0], ["I", "4e", 0, 0, 0.1768], ["Cl", "4c", 0, 0.5, 0]], "relaxed_in": "r²SCAN+rVV10", "before_relaxation": {"source": "a calculated one from the Alexandria database", "space_group": "I4/mmm", "cell": {"a": 5.621, "c": 18.652}, "sites": [["K", "4e", 0, 0, 0.363], ["Sr", "2a", 0, 0, 0], ["I", "4e", 0, 0, 0.1748], ["Cl", "4c", 0, 0.5, 0]]}}, "notes_on_the_results": {"notes": ["Through its 2 I and 4 Cl, Sr shares corners with 4 Sr (Sr–Cl–Sr 180°). That count leaves out K.", "The SrCl₂ in the mixture lies 9 meV per atom below a measured form, which is in space group Fm-3m (COD 1541509).", "No moments survive from a start with parallel spins.", "The band gap is direct, at Γ."], "on_the_method": {"known_error": "On compounds with a large volume per atom in our tests, it missed measured formation enthalpies by 0.06 eV per atom and volumes by 1.7% on average. Its competing phases and elements may have used any of our builds. Put on one zero, their energies agreed within 0.13 meV per atom in nine of ten, but about one magnetic run in fifty ended in another state."}}, "run_times": {"relaxation_and_ground_state": ["The learned potential PET-MAD, first guess at the structure, which DFT may not use (7 atoms): 13 s on 4 vCPUs (AMD EPYC).", "r²SCAN+rVV10 single point, 2 runs (7 atoms, 32 k-points): 7 s and 11 s (spin-polarised) on 4 vCPUs (Intel Xeon).", "r²SCAN+rVV10 relaxation (7 atoms, 32 k-points, 6 steps): 12 s on 4 vCPUs (Intel Xeon).", "r²SCAN+rVV10 relaxation (7 atoms, 147 k-points, 2 steps): 6 s on 16 vCPUs (Intel Xeon).", "r²SCAN+rVV10 single point with band energies, 2 runs (7 atoms, 32 k-points): 8 s (bands at 3 k-points) and 18 s (bands at 49 k-points) on 4 vCPUs (Intel Xeon).", "r²SCAN+rVV10+SOC single point with band energies (7 atoms, 32 k-points, bands at 7 k-points): 20 s on 4 vCPUs (Intel Xeon).", "r²SCAN+rVV10+SOC single point with band energies (7 atoms, 32 k-points, with a search for the band edges over many further k-points): 11 s on 16 vCPUs (Intel Xeon).", "Together these used 10 vCPU-minutes."]}}